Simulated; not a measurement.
{"formula": "LaOF", "space_group": "Pnma", "property": "relaxed structure and formation energy", "method": {"name": "r²SCAN", "program": "dft", "known_error": "On oxides and halides in our tests, it missed measured formation enthalpies by 0.07 eV per atom and volumes by 1% on average. Its competing phases and elements may have used any of our builds. Put on one zero, their energies agreed within 0.13 meV per atom in nine of ten, but about one magnetic run in fifty ended in another state."}, "notes": ["A learned potential took the relaxation's first steps, and DFT finished it. No distortion of lower symmetry was looked for, except any that an order of spins or orbitals brings, so the crystal may be unstable against one.", "The hull is built from a list of measured and predicted phases of these elements, in the same method. Most of those were relaxed by a learned potential and then loosely by DFT, which in a few left the potential's cell as it was.", "The formation energy is relative to double hcp La, O₂ molecules and F₂ molecules.", "The gap in r²SCAN is typically 20 to 30% too narrow, by our tests."], "structure": {"cell": {"a": 8.123, "b": 4.049, "c": 5.787}, "sites": [["La", "4c", 0.1276, 0.25, 0.2152], ["O", "4c", 0.3633, 0.25, 0.4867], ["F", "4c", 0.3922, 0.25, 0.987]], "relaxed_in": "r²SCAN", "before_relaxation": {"source": "a calculated one from the Open Quantum Materials Database", "space_group": "Pnma", "cell": {"a": 8.074, "b": 4.005, "c": 5.712}, "sites": [["La", "4c", 0.1277, 0.25, 0.2163], ["O", "4c", 0.3633, 0.25, 0.4874], ["F", "4c", 0.3916, 0.25, 0.9886]]}}, "values": {"formation_energy_eV_per_atom": -4.142, "energy_above_hull_meV_per_atom": 16, "cohesive_energy_eV_per_atom": 6.69, "band_gap_eV": 5.17, "gap_is_direct": false, "least_direct_gap_eV": 5.25, "density_g_per_cm3": 6.07, "volume_Å3_per_atom": 15.86, "magnetic_order": "none", "dimensions_of_bonding": 3, "is_polar": false, "nearest_neighbours_Å": {"La–O": 2.42, "La–F": 2.52}, "neighbours": {"La": "4 O (2 at 2.42, 1 at 2.44 and 1 at 2.48 Å) and 4 F (1 at 2.52 and 3 at 2.57 Å) [LaO₄F₄ cube]", "O": "4 La (2 at 2.42, 1 at 2.44 and 1 at 2.48 Å)", "F": "4 La (1 at 2.52 and 3 at 2.57 Å)"}, "shortest_distances_of_other_pairs_Å": {"La–La": 3.82}, "lowest_mixture_of_other_formulas": [{"formula": "La5O4F7", "space_group": "C2", "share_of_atoms": 0.762, "formation_energy_eV_per_atom": -4.23, "structure_is_by_analogy": true}, {"formula": "La2O3", "space_group": "P-3m1", "share_of_atoms": 0.238, "formation_energy_eV_per_atom": -3.683, "structure_is_from": "the Materials Project"}], "energy_above_that_mixture_meV_per_atom": -43}, "measured": ["Measured on LaOF (phase not stated): density 6.02 g/cm³.", "Measured on LaOF (CaF2 type, Fm-3m): density 6 g/cm³ (X-ray density from lattice constants, X-ray diffraction).", "Measured on LaOF (R-3m): formation enthalpy -1211 kJ/mol (powder, 298 K, oxide melt drop solution calorimetry).", "Measured on LaOF (R-3m): formation enthalpy -1211 kJ/mol, or -4.184 eV/atom (powder, 298 K, oxide melt drop solution calorimetry).", "Measured on LaOF (R-3m): volume 15.96 Å³/atom (diffraction)."], "notes_on_the_results": {"notes": ["Through its 4 O and 4 F, La shares edges with 12 La.", "The crystal lies 16 meV per atom above another structure of this formula, one from the Materials Project in space group P4/nmm. That structure has a formation energy of −4.158 eV per atom and 16.1 Å³ per atom, and is listed with 6 atoms in its primitive cell. On its own mesh of k-points, that structure's gap is 5.0 eV in r²SCAN. The Materials Project or the COD lists a sample in that space group.", "No moments survive from a start with parallel spins.", "The band gap is indirect, from a point near k = (0.25, 0.43, 0) to the zone-boundary point k = (0, 0.5, 0.5). The least direct gap lies at a point near k = (0.29, 0.38, 0.28). Here k is in the reciprocal axes of the conventional cell."]}, "run_times": {"relaxation_and_ground_state": ["The learned potential PET-MAD, first guess at the structure, which DFT may not use (12 atoms): 11 s on 4 vCPUs (AMD EPYC).", "r²SCAN single point, 2 runs (12 atoms): 12 s (48 k-points, spin-polarised) and 14 s (210 k-points) on 4 vCPUs (AMD EPYC).", "r²SCAN relaxation (12 atoms, 48 k-points, 5 steps): 10 s on 4 vCPUs (AMD EPYC).", "r²SCAN single point with band energies, 3 runs (12 atoms, 48 k-points): from 9 s (bands at 22 k-points) to 17 s (bands at 89 k-points) on 4 vCPUs (AMD EPYC), summing to 39 s.", "Together these used 5.7 vCPU-minutes."]}}